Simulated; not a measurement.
{"formula": "Y2Co", "space_group": "C2/m", "property": "surface energy and work function", "of": {"face": "(1 0 -1)", "termination": "Y, with Y at 0.80 Å and Co at 0.95 Å beneath it as cut"}, "method": {"name": "r²SCAN on a slab", "program": "dft", "known_error": "In our r²SCAN tests on four faces of Fe and Ni, work functions were 0.25 to 1.0 eV too low, and Fe's mean surface energy matched measurement; other magnets' are untested."}, "notes": ["The slab was started in the crystal's magnetic order, and no other was tried at the face.", "The surface stress is rough: in our test on one face of a metal, it went from 0.8 to 1.9 N/m with the mesh and the thickness.", "The moments are sizes, for each element's outermost atoms, however deep those lie. Each is within a sphere whose radius is about 0.4 of its atom's shortest bond, so a change in that bond at the face changes the value by that alone.", "The cut breaks 5.4 Y–Co (2.83 Å) and 5.4 Y–Y (3.46 Å) bonds per nm², for the two new faces together.", "The slab is bare and stoichiometric. A learned potential (PET-OMat) chose its cut and starting positions, from which r²SCAN relaxed it. A reconstruction may have been missed, and no other thickness was tried.", "The remaining notes are on the crystal's structure and ground state.", "r²SCAN puts the magnetic metals Cr, Fe and Co too low in energy beside many of their compounds, so one that has been made can seem unstable, most of all where that element is among its competing phases.", "r²SCAN can give a metal moments that are too large, or that the real one lacks, and can choose the wrong order."], "caution": "The crystal's structure or ground state is in some doubt; see the notes after the results.", "structure": {"cell": {"a": 12.48, "b": 3.602, "c": 8.14, "beta": 124.93}, "sites": [["Y", "4i", 0.0846, 0, 0.3954], ["Y", "4i", 0.3326, 0, 0.9234], ["Co", "4i", 0.3782, 0, 0.3067]], "relaxed_in": "r²SCAN", "starting_structure": "a calculated one from the Alexandria database", "slab": {"atoms": 36, "thickness_A": 12.2, "surface_cell": {"a": 3.6, "b": 20.56, "gamma": 90.0}}}, "values": {"surface_energy_J_per_m2": 0.95, "work_function_eV": 2.68, "tensile_surface_stress_averaged_over_directions_N_per_m": 0.4, "outer_atoms_move_out_from_slab_middle_A": {"Y": -0.3}, "moment_within_spheres_of_topmost_atoms_μB": {"Co": 0.46}, "their_moment_within_spheres_in_the_crystal_μB": {"Co": 1.31}}, "ground_state": {"method": "r²SCAN", "program": "dft", "energy_above_hull_meV_per_atom": 26, "magnetic_order": "antiferromagnetic"}, "notes_on_the_results": {"notes": ["The remaining notes are on the crystal's structure and ground state.", "Learned potentials relaxed some other structures of this formula and put them higher, and DFT didn't calculate them, so one may still be lower."]}, "run_times": {"this_property": ["The learned potential PET-OMat, first guess at the structure, which DFT may not use (12 atoms): 11 s on 4 vCPUs (Intel Xeon).", "The learned potential PET-OMat, screening and relaxations of candidate slabs, 3 runs (at most 96 atoms): from 30 s (1 face) to 4.9 min (13 faces) on 16 vCPUs, summing to 6.1 min.", "r²SCAN relaxation in a fixed cell, 3 runs (spin-polarised, cell with vacuum): from 36 s (24 atoms, 30 k-points, 5 steps) to 4.0 min (12 atoms, 60 k-points, 6 steps) on 16 vCPUs, summing to 8.4 min.", "r²SCAN single point, 6 runs (spin-polarised): from 93 s (24 atoms, 60 k-points, cell with vacuum) to 6.0 min (36 atoms, 45 k-points, cell with vacuum) on 16 vCPUs (Intel Xeon), summing to 24 min.", "Together these used 10 vCPU-hours.", "These runs were for 3 cuts of its faces together."]}}